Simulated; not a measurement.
{"formula": "Tl", "space_group": "P6_3/mmc", "property": "the elastic constants, and the bulk, shear and Young's moduli", "method": {"name": "small strains, starting from the crystal as relaxed in BEEF-vdW", "program": "VASP 6.6.1", "run_in": "BEEF-vdW", "as_run": ["VASP strained the relaxed crystal, in BEEF-vdW."], "in_general": "The cell is strained slightly along each independent direction, its atoms are relaxed, and the elastic constants are read from the stresses, in the ground state's own method and magnetic order. The moduli are Hill's means for a dense polycrystal at 0 K. They say how a perfect crystal gives at first, and nothing of when it yields or breaks. Our DFT code, VASP or ABINIT gives the forces and stresses, and our own scripts fit the constants to them. Outside our DFT code they also relax the atoms, and they correct VASP's stress for its cutoff."}, "notes": ["VASP strained the relaxed crystal, in BEEF-vdW."], "structure": {"cell": {"a": 3.663, "c": 5.738}, "sites": [["Tl", "2c", "1/3", "2/3", 0.25]], "relaxed_in": "BEEF-vdW", "starting_structure": "a measured one from the Crystallography Open Database"}, "values": {"bulk_modulus_in_GPa": 23, "shear_modulus_in_GPa": 5, "Young's_modulus_in_GPa": 15}, "notes_on_the_results": {"notes": ["Elastic constants in GPa (atoms relaxed under strains of about 2%, x along a and y in the plane of a and b): C₁₁ = 27.6, C₁₂ = 20.6, C₁₃ = 16.9, C₃₃ = 41.0, C₄₄ = 6.0.", "A polycrystal, by Hill's mean: bulk modulus 22.6 GPa, shear modulus 5.4 GPa, Young's modulus 15.1 GPa, Poisson's ratio 0.39."]}, "run_times": {"this_calculation": ["The learned potential PET-OMat, finite-difference Hessian to precondition DFT's relaxation, 4 runs (2 atoms): 1 to 11 s each on 4 vCPUs (AMD EPYC), summing to 23 s.", "VASP, BEEF-vdW relaxation in a fixed cell for the elastic constants, 4 runs (2 atoms, 6,776 k-points): from 1.9 min (1 step) to 13 min (3 steps) on 16 vCPUs, summing to 24 min.", "Together these used 6.4 vCPU-hours."]}}